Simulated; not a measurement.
{"formula": "TaSe2", "space_group": "R3m", "property": "magnetic ordering temperature, exchange couplings and magnons", "method": {"name": "r²SCAN linear response, with a classical Monte Carlo", "program": "The DFT code and UppASD 6.0.2"}, "notes": ["The spins are turned slightly, with all the electrons free to relax, and the energy is mapped on E = −Σ J e·e over pairs of unit vectors, so a positive J favours parallel spins.", "The model leaves out anisotropy, which can hold a collinear order against a small gain.", "The Curie–Weiss temperature is much rougher than an ordering temperature, and can have the wrong sign where couplings compete.", "A coupling's neighbours are the number of such pairs that an atom of its first site has, on average.", "An element's sites are numbered as they come in the structure.", "The values leave out spin–orbit coupling."], "caution": "Some of these results are doubtful; see the notes after them.", "structure": {"cell": {"a": 3.469, "c": 38.144}, "sites": [["Ta", "3a", 0, 0, 0], ["Ta", "3a", 0, 0, 0.1662], ["Se", "3a", 0, 0, 0.2903], ["Se", "3a", 0, 0, 0.4561], ["Se", "3a", 0, 0, 0.543], ["Se", "3a", 0, 0, 0.7097]], "relaxed_in": "r²SCAN+rVV10", "starting_structure": "a calculated one from the Materials Project"}, "values": {"curie_temperature_K": null, "mean_field_temperature_K": null, "curie_weiss_temperature_K": 135, "model_keeps_the_order": false, "magnon_bandwidth_meV": null, "mean_spins_with_what_they_induce_μB": {"Ta2": 0.69}, "chief_couplings": [{"pair": "Ta2–Ta2", "distance_Å": 3.47, "neighbours": 6, "J_meV": 18.2}, {"pair": "Ta2–Ta2", "distance_Å": 6.01, "neighbours": 6, "J_meV": -17.5}, {"pair": "Ta2–Ta2", "distance_Å": 6.94, "neighbours": 2, "J_meV": 1.4}, {"pair": "Ta2–Ta2", "distance_Å": 6.94, "neighbours": 4, "J_meV": 0.9}, {"pair": "Ta2–Ta2", "distance_Å": 10.41, "neighbours": 6, "J_meV": 6.7}, {"pair": "Ta2–Ta2", "distance_Å": 13.77, "neighbours": 12, "J_meV": 0.04}]}, "ground_state": {"method": "r²SCAN+rVV10", "program": "dft", "energy_above_hull_meV_per_atom": 9, "magnetic_order": "ferromagnetic"}, "notes_on_the_results": {"notes": ["In this calculation it is a metal.", "All of one atom's couplings add up to: Ta2 +34.8 meV. The model fades them out between 12 and 24 Å, and each sum is of the faded ones, though the chief couplings are given whole. Couplings that aren't listed change these sums markedly.", "Cooled in UppASD, the model ends in a spiral or canted state, 33 meV per spin below this order. That gain is 65.4% of the cooled state's energy. In that state the Ta2–Ta2 pairs at 3.47 Å that are parallel in this order have a mean cosine of +0.05, and the Ta2–Ta2 pairs at 6.01 Å that are parallel in this order have a mean cosine of −0.50.", "In a classical Monte Carlo (UppASD) the cooled state orders at 184 K, against 384 K in mean field. Since that state isn't the collinear order that was calculated, neither of its temperatures is given as a value. Couplings from small turns may not hold so far from the calculated order, so they suggest only that turning some spins would lower it. In one direction its order has next to no stiffness, since its layers or chains are hardly coupled or since couplings cancel, and a lone layer or chain of such spins never quite orders. So the Monte Carlo's figure is only an estimate: the temperature at which the order spreads across the finite sample that was simulated, or across one of its layers. Whether and where the real crystal orders would depend on its anisotropy and on quantum fluctuations, which are left out.", "The response is on a k-mesh of 720 points, with a smearing of 0.1 eV.", "A metal's distant couplings converge slowly. In our test on 142 metals of up to 16 atoms, by the force theorem, a k-mesh 1.5 times as fine, with the couplings faded out by 36 Å, changed the mean-field temperature by a median 1%. It changed those stiffnesses and magnon speeds that we would give as values by a median 3%, and one in ten by over 14%, and it reversed the order's stability against small turns in 9 of the metals.", "The remaining notes are on the crystal's structure and ground state.", "The crystal lies 9 meV per atom above another structure of this formula, a measured one (COD 2310532) in space group P6_3/mmc.", "DFT often gives a metal weak moments that the real one lacks, so this one's may not be real.", "The ground state leaves out spin–orbit coupling, which is strong on Ta, and can change or remove the moments, and with them the order and any gap."]}, "run_times": {"this_property": ["r²SCAN single point (6 atoms, 128 k-points, spin-polarised, light settings): 19 s on 4 vCPUs (AMD EPYC).", "r²SCAN single point with exchange couplings (6 atoms, 720 k-points, spin-polarised): 31 min on 8 vCPUs (Intel Xeon).", "UppASD, classical Heisenberg Monte Carlo temperature scan with the model's ground state (1 spin and 210 couplings per cell, supercells of some thousands of spins): 8.1 min on 2 vCPUs (AMD EPYC).", "Together these used 4.4 vCPU-hours."]}}